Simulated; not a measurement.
{"formula": "Ca2CrSbO6", "space_group": "P2_1/c", "property": "vacancy", "of": {"defect": "Sb vacancy", "charge": 0}, "method": {"name": "r²SCAN+U (U = 1 eV on Cr) supercell, relaxed in a fixed cell", "program": "dft", "known_error": ""}, "notes": ["It is in a ferromagnetic supercell of 80 atoms that repeats every 10.8 Å.", "In the compound the chemical potential of Sb is at most its element's, and wherever it is lower, the vacancy costs less by as much.", "Only the neutral defect was calculated, though in a crystal with a gap a charged one may cost less.", "The values leave out spin–orbit coupling.", "The remaining notes are on the crystal's structure and ground state.", "In our tests on oxides, the gap in r²SCAN with a U missed measured ones by 0.5 eV on average, and was about as often too wide as too narrow.", "r²SCAN+U can choose the wrong magnetic order, or give one to a crystal that really has none."], "values": {"formation_energy_with_its_atom_put_in_its_element_eV": 7.82, "element_as": "rhombohedral Sb (space group R-3m)", "change_of_net_moment_muB": -5.0}, "structure": {"cell": {"a": 5.404, "b": 5.518, "c": 9.386, "beta": 124.93}, "sites": [["Ca", "4e", 0.2376, 0.0485, 0.7493], ["Cr", "2a", 0, 0, 0], ["Sb", "2d", 0.5, 0, 0.5], ["O", "4e", 0.1593, 0.2044, 0.4542], ["O", "4e", 0.2506, 0.7074, 0.4528], ["O", "4e", 0.3403, 0.0266, 0.251]], "relaxed_in": "r²SCAN+U (U = 1 eV on Cr)", "starting_structure": "a calculated one from the Open Quantum Materials Database"}, "ground_state": {"method": "r²SCAN+U", "program": "dft", "energy_above_hull_meV_per_atom": 0, "magnetic_order": "ferromagnetic"}, "notes_on_the_results": {"notes": ["Relaxing moves the nearest atoms: 6 O by 0.21 Å outwards on average.", "The crystal's gap in r²SCAN+U is 2.27 eV, and the vacancy leaves 1.0 electrons in it, about 0.4 eV above the valence band, and 5.0 empty states in it, about 0.7 eV above the valence band. Further empty levels lie down to about 0.1 eV under the conduction band, and further filled levels lie up to about 0.3 eV above the valence band.", "If Sb's charge in the crystal is +5, as was assumed, its vacancy leaves five holes. A U can hold them on single atoms, so relaxations were started with them on chosen atoms, and with none chosen. In the lowest, they go partly to 2 Cr at 3.8 Å and 3 Cr at 3.9 Å from the empty site. The moment within those atoms' spheres is 1.6 to 1.7 μB, against 2.4 in the crystal. Of the three starts, two ended in that state. The start with none chosen ended with them partly on 2 Cr at 3.8 Å and 4 Cr at 3.9 Å, 0.04 eV higher. No start put a lone hole on a single anion. Other placements may be lower.", "A learned potential (PET-OMat) gave DFT its first guess, and found no other low minimum by pushing the atoms around this vacancy. Five further starting structures for DFT had a new bond or two between the vacancy's anions, or one anion moved into the empty site. Those gave no clearly lower form. Also relaxed: the same site from a starting structure with bonded anions, 0.09 eV higher (its largest move is O's 0.28 Å and its highest filled level lies about 0.3 eV above the valence band); the same site from a starting structure with bonded anions, 1.74 eV higher (its largest move is O's 1.16 Å, its shortest new contact is O–O at 1.46 Å and its highest filled level lies about 0.4 eV above the valence band); the same site from a starting structure with bonded anions, 2.04 eV higher (its largest move is O's 1.00 Å, its shortest new contact is O–O at 1.48 Å and its highest filled level lies about 0.5 eV above the valence band); the same site from a starting structure with an anion in the empty site, 2.41 eV higher; the same site from a starting structure with an anion in the empty site, 2.45 eV higher.", "The remaining notes are on the crystal's structure and ground state.", "The gap depends on the magnetic order: on the k-points of the final runs in r²SCAN+U, an order with opposed spins at +2.5 meV per Cr has a gap about 0.3 eV wider than the given order's."]}, "run_times": {"this_property": ["The learned potential PET-OMat, relaxations of a supercell with a vacancy (79 atoms, 1 defect position): 53 s on 16 vCPUs (Intel Xeon).", "r²SCAN+U relaxation in a fixed cell, 20 runs (6 k-points, spin-polarised): from 61 s (80 atoms, 5 steps) to 7.1 min (79 atoms, 15 steps) on 16 vCPUs (AMD EPYC), summing to 67 min.", "r²SCAN+U single point (20 atoms, 24 k-points, spin-polarised): 20 s on 4 vCPUs (AMD EPYC).", "r²SCAN+U single point, 3 runs (spin-polarised): from 11 s (20 atoms, 64 k-points) to 94 s (79 atoms, 16 k-points) on 16 vCPUs (AMD EPYC), summing to 2.9 min.", "Together these used 19 vCPU-hours.", "Its runs, timed or not, include those on the perfect crystal, but not any shared ones behind its element's energy."]}}